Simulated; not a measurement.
{"title": "Selective deposition: MoCl₅ [molybdenum pentachloride] on a layer of the inhibitor SiMe₃(NMe₂) [(dimethylamino)trimethylsilane] on bare Rh(111)", "layer": {"each_molecule_binds_by": "SiMe₃(NMe₂) → SiC₅H₁₄N* + ½ H₂", "molecules_in_the_full_cell": 2, "molecules_per_nm2": 2.0, "note": "The layer is taken as given here, whether or not it would form and last at a process's temperature."}, "notation": "A star marks what is bound to the surface, and an inhibitor's group is written as its formula in square brackets.", "series": [{"series": "Selective deposition: MoCl₅ [molybdenum pentachloride] on a layer of SiMe₃(NMe₂) [(dimethylamino)trimethylsilane] on each surface", "what_changes": "the surface"}, {"series": "Selective deposition: each precursor on a layer of SiMe₃(NMe₂) [(dimethylamino)trimethylsilane] on bare Rh(111)", "what_changes": "the precursor"}, {"series": "Selective deposition: MoCl₅ [molybdenum pentachloride] on a layer of each inhibitor on bare Rh(111)", "what_changes": "the inhibitor"}], "method": {"slab": "The slab was cut from the bulk crystal, with 4 atomic layers. The lowest 2 are held at the bulk's places. Learned potentials proposed the layer's packing. For this record DFT relaxed all but the 32 held atoms of the slab's 106 (Rh₆₄Si₂C₁₀H₂₈N₂), in a periodic cell of 10.71 by 10.71 Å at 120° (0.99 nm²) that is 25 Å high. Those atoms and that height are the full layer's.", "dft": "Plane-wave PAW DFT, with a cutoff of 510 eV (around which the plane waves fade out), a 2×2 mesh of k-points shifted from Γ by 0.5 and 0.5 of a step, Gaussian smearing of 0.2 eV and a dipole correction. Each gas is one molecule in a box, at the same cutoff. Structures were converged on r²SCAN+rVV10's own forces, to 0.05 eV/Å, or at worst 0.1, unless a doubt says otherwise, by our optimiser, in which a learned potential only chooses the next point. Each energy is then a single point with a search for lower electronic states, magnetic ones included. That search keeps the slab's magnetic order. The values in optB88-vdW and rev-vdW-DF2 are such single points on r²SCAN+rVV10's structures, and not those methods' own minima or saddles.", "search": "The structures were proposed by the potential PET-MAD (PET-MAD-S 1.6, learned from r²SCAN without spin), with D3(BJ) added. For binding, the whole precursor was dropped on the layer from up to 32 starts, and the lowest were briefly annealed with the layer. A reaction's own start counts as bound too, unless the potential's way in to it has a hump that would hinder it. A lower start behind such a hump is noted, or listed as a reaction if it binds by over 1.8 eV. Each search's energies count from the lowest, in DFT, of a few forms of the layer alone, among them any lower one that it had itself made. These reactions were searched, unless a note says otherwise: the sort that is fastest on the clean face and up to two others, at the roomiest places that the layer leaves, and the likeliest of a few sorts of attack on the inhibitor. For each, the precursor was lowered into the layer from up to 32 starts, held with its bonds half made, and annealed. The lowest structures were climbed to saddles, or scanned along those bonds. Where the top was low, the precursor was also drawn back out by stages, to look for a higher point on its way in. DFT then converged the best path's top and its products, but didn't follow the path between them. A saddle has a negative curvature in DFT along the reacting bonds, and may have soft unstable motions besides. Where none was reached, the top is a structure that springs held, without the springs' energy, which can lie above or below the true saddle. Where the way in has a top too, the values are for the one whose free energy at 500 K is estimated to be higher, and each rate takes whichever is higher by its own method and temperature. A second learned potential also annealed some of the best structures, and its structure is used where DFT found that clearly lower. A lower pose or path, or another reaction altogether, may exist.", "states": "All of these are r²SCAN+rVV10's, unless a key names another method. An atom's number is its place in the cell, and a bonded neighbour is any atom within about 1.3 times the sum of the covalent radii, which at a saddle can be a mere contact. Energies count from the surface before the step, with any arriving gas far away. Atoms' moments are Hirshfeld's. The dipole is the whole cell's, and is positive where its positive end is on top. The room above a site is the mean distance to the inhibitors' nearest heavy atom from points 1.5, 3 and 4.5 Å above it, each counted up to 6 Å. Positions are those of the precursor and the atoms that hold it, with the vacuum along +z.", "rates": "Rates are by transition-state theory, from each named method's energies on r²SCAN+rVV10's structures, with a value for each temperature. The spread is the range of the methods' logarithms. rev-vdW-DF2 and optB88-vdW are close kin, so their agreement shows little. Gases are ideal, with their translation, rigid rotation, symmetry number and spin. Vibrations from the clean face are r²SCAN+rVV10's harmonic ones for the same sort of state without the inhibitor, so they leave out any entropy that crowding takes. Estimated vibrations come from a rule of ours, which turns a gas's rigid motions into soft vibrations and is fitted to calculated ones, so their prefactors are only typical ones. On 919 calculated states, most of them outside that fit, it misses the free energy's thermal part by 12% on average (about 13-fold in a rate at 280 °C), and by far more with bulky ligands, so it's shifted to match a like calculated state where there is one. Every site is taken to cover 0.2 nm², to match the calculated one, to ignore its neighbours and to trap each molecule that strikes it while it's empty. Desorption follows from that by detailed balance. “At once” marks a constant over kT/h, about 10¹³ s⁻¹, where this theory fails and no spread is given. A reaction's rate is how fast an unreacted site is converted for good, if that were its only reaction. A product can fall back until its by-product leaves, or until a further step uses it up, which is assumed to take a second. Only the time that a site spends unreacted is counted, so a rate can exceed that step's. The rate includes the wait for a molecule, so it can't exceed the collisions, and methods that all reach that limit may still differ on the barrier. Tunnelling, other conformers and a weakly bound molecule's free gliding are left out, so the spread isn't the whole error. These are single steps on an ideal face, and not rates of growth."}, "known_errors": ["This method's transition states missed our check against measurements: r²SCAN+rVV10 put 18 of 19, mostly of small molecules on silicon and metals, lower against the gas than experiments do, and was off by 0.38 eV on average (76% of their mean size, or 3.7 decades in a rate at 250 °C), and rev-vdW-DF2 by 0.30 eV (59%). A second check judged r²SCAN+rVV10's mean errors by pass marks that we fixed beforehand. Its measurements are mostly of small molecules, and its desorptions mostly of weakly bound ones, near 200 K. The 55 free-energy barriers to desorption from metals were 22% off, mostly too high, which passes, but is no better than guessing one value for all (rev-vdW-DF2 was 30% off, mostly too low, and misses). Without Au and Ag r²SCAN+rVV10's error is 32%, which would miss. The 31 on bare oxides and graphite were 18% off, which passes (rev-vdW-DF2 was 29% off, and misses). The 20 prefactors of desorption were 1.5 decades off, mostly too high, which only just passes, but is no better than guessing one value for all. The 16 free-energy barriers to a first reaction on metals were 26% off, mostly too low, which misses (rev-vdW-DF2 was 26% off, mostly too low, and misses). The 14 free-energy barriers to a layer's decomposition on metals were 51% off, mostly too high, which misses, and is no better than guessing one value for all (rev-vdW-DF2 was 50% off, and misses). The worst was four times too high, in a perfect layer that left its fragments no free site, and 3 more layers gave no value. The 10 chances that a precursor reacts at a collision were 4.2 decades off, too high in 8, which misses, and is no better than guessing one value for all (rev-vdW-DF2 was 4.0 decades off, too high in 8, and misses). About half of those references are our estimates from the dose that saturates a face, whereas the calculation is for its best site. The 12 chances that H₂ or CH₄ reacts at a collision with a metal were 1.6 decades off, too high in 12, which passes (rev-vdW-DF2 was 1.0 decades off, too high in 10, and passes). The 43 full layers' densities were 27% off, which misses. On metals the outcome was right for 42 of 43 molecules that react on heating, and 18 of 27 that leave whole, which misses. Another 5 of its slowest cases hadn't ended. No rate was checked for a precursor of Mo, Ru or Hf, on a native oxide, or for any precursor on a layer.", "The layer is one packing in a small periodic cell, on an ideal slab, and a missing molecule repeats in every cell. A real layer has a range of gaps, and boundaries and dirt, and can spread aside to make room. A co-reactant can also change it, as by hydrolysing a silane's remaining ligands. So these numbers don't say whether a real film grows. No barrier in a layer has been checked against a measurement.", "Forty cases on layers were searched again, from another seed and with twice the effort. In r²SCAN+rVV10, 76 bound states moved by 0.06 eV on average (5% of the binding), and three were lower by 0.2 to 0.9 eV. 126 reactions' tops moved by 0.15 eV (13% of their mean distance from the gas's level): 12 were lower by 0.2 to 1.3 eV, and 14 higher by 0.2 to 1.0. So the fastest rate at 250 °C moved over a hundredfold on 17 of 75 faces. Both searches share their potentials and their rules for sites, and can miss the same path.", "Outside the rates, energies are electronic ones, extrapolated to no smearing, with no zero-point, thermal or entropy terms and no spin–orbit coupling. They hold for this slab and coverage, and the slab's size wasn't varied for this case.", "These are calculated steps on ideal slabs, and no forecast of whether or where a film grows, even where the methods agree. A rule that we built on such steps called 22 of 50 published cases of selective deposition rightly (44%), where always saying “no selectivity” gets 25."], "doubts": ["Some of these results are doubtful; see the notes after them."], "on_the_full_layer": {"the_layer_alone": {"room_above_the_roomiest_site_Å": 4.0, "moments_muB": {"cell": 3.56}, "work_function_eV": 3.41, "cell's_moment_by_method_muB": {"r²SCAN+rVV10": 3.6, "rev-vdW-DF2": 0.0, "optB88-vdW": 0.0}, "dipole_e_Å": 1.01}, "binding": {"doubts": ["Some of these results are doubtful; see the notes after them."], "value": {"quantity": "adsorption energy of the whole precursor, which is negative where it binds", "eV": {"r²SCAN+rVV10": -4.02, "optB88-vdW": -3.46, "rev-vdW-DF2": -3.49}, "agreement": "The slab's 3 methods with dispersion agree on the sign, and span 0.56 eV, or 14% of r²SCAN+rVV10's value."}, "held_by": "bonding of its Mo to the face's Rh and bonding of its Cl to the face's Rh", "shortest_distances_Å": {"its Cl to the face's Rh": 2.34, "its Mo to the face's Rh": 2.48}, "height_of_its_Mo_above_the_undisturbed_layer's_highest_heavy_atom_Å": -2.7, "bader_charge_of_the_bound_molecule_e": -1.04, "notes": ["In optB88-vdW the atoms' moments differ much from r²SCAN+rVV10's in the bound precursor and the layer alone.", "In rev-vdW-DF2 the atoms' moments differ much from r²SCAN+rVV10's in the bound precursor and the layer alone."], "notes_on_the_results": {"doubts": ["The search moved inhibitors by up to 1.8 Å across the face, and the energies include that. No barrier to those moves was calculated, so the layer may block more than this shows."]}}, "reactions": [{"sort": "scission of its Mo–Cl bond", "equation": "MoCl₅ → MoCl₄* + Cl*", "outcome": "DFT converged a saddle.", "doubts": ["Some of these results are doubtful; see the notes after them."], "values": [{"quantity": "energy of the saddle, from the layer and the gas apart", "eV": {"r²SCAN+rVV10": -3.72, "optB88-vdW": -3.07, "rev-vdW-DF2": -3.15}, "agreement": "The slab's 3 methods with dispersion agree on the sign, and span 0.65 eV, or 17% of r²SCAN+rVV10's value."}, {"quantity": "barrier, from the bound precursor to the saddle", "eV": {"r²SCAN+rVV10": 0.29, "optB88-vdW": 0.38, "rev-vdW-DF2": 0.33}, "agreement": "The slab's 3 methods with dispersion span 0.09 eV, or 31% of r²SCAN+rVV10's value."}, {"quantity": "that top less the same reaction's on the clean face, each from its own reactants apart, in its own cell and at its own best site, which needn't be the same one", "eV": {"r²SCAN+rVV10": 1.21, "optB88-vdW": 1.01, "rev-vdW-DF2": 1.02}, "agreement": "The slab's 3 methods with dispersion agree on the sign, and span 0.20 eV, or 17% of r²SCAN+rVV10's value."}, {"quantity": "reaction energy with all the products on the surface, from the layer and the gas apart", "eV": {"r²SCAN+rVV10": -3.72, "optB88-vdW": -3.05, "rev-vdW-DF2": -3.11}, "agreement": "The slab's 3 methods with dispersion agree on the sign, and span 0.67 eV, or 18% of r²SCAN+rVV10's value."}], "notes": ["In optB88-vdW the atoms' moments differ much from r²SCAN+rVV10's in the reaction's top, the products on the surface and the layer alone.", "In rev-vdW-DF2 the atoms' moments differ much from r²SCAN+rVV10's in the reaction's top, the products on the surface and the layer alone."], "states": [{"state": "the reaction's top", "energy_eV": -3.72, "lengths_Å": {"Mo107–Cl109": 3.09, "Mo107–Rh57": 2.31, "Cl109–Rh56": 2.37}, "height_of_its_Mo_above_the_undisturbed_layer's_highest_heavy_atom_Å": -2.7, "bonded_neighbours_Å": {"Rh56": "Cl109 2.37, 9 Rh at 2.60 to 2.74", "Rh57": "Mo107 2.31, 9 Rh at 2.63 to 2.77", "Mo107": "Rh57 2.31, Rh58 2.76, Rh53 3.00, Cl108 2.37, Cl111 2.38, Cl110 2.39, Cl112 2.48", "Cl109": "Rh56 2.37, Rh60 2.46"}, "bader_charges_e": {"Rh56": 0.09, "Rh57": -0.17, "Mo107": 1.56, "Cl109": -0.48}, "moments_muB": {"cell": 7.39, "Rh56": -0.15, "Rh57": -0.1, "Mo107": 1.05, "Cl109": 0.0}, "work_function_eV": 4.3, "dipole_e_Å": 0.51}, {"state": "the products on the surface", "energy_eV": -3.72, "lengths_Å": {"Mo107–Cl109": 3.69, "Mo107–Rh57": 2.26, "Cl109–Rh56": 2.35}, "height_of_its_Mo_above_the_undisturbed_layer's_highest_heavy_atom_Å": -2.7, "bonded_neighbours_Å": {"Rh56": "Cl109 2.35, 9 Rh at 2.59 to 2.82", "Rh57": "Mo107 2.26, 9 Rh at 2.65 to 2.76", "Mo107": "Rh57 2.26, Rh58 2.76, Rh53 3.16, Rh62 3.24, Cl108 2.35, Cl111 2.40, Cl110 2.40, Cl112 2.42", "Cl109": "Rh56 2.35, Rh55 2.42, Rh60 2.49"}, "bader_charges_e": {"Rh56": 0.08, "Rh57": -0.19, "Mo107": 1.55, "Cl109": -0.44}, "moments_muB": {"cell": 7.59, "Rh56": -0.15, "Rh57": -0.11, "Mo107": 1.04, "Cl109": -0.01}, "work_function_eV": 4.23, "dipole_e_Å": 0.55}], "positions_Å": {"the reaction's top": "Rh53 2.64 6.16 12.55; Rh56 4.00 3.85 12.47; Rh57 5.41 6.18 12.53; Rh58 4.01 8.53 12.59; Rh60 6.68 3.87 12.53; Rh62 6.73 8.50 12.53; Mo107 4.70 6.81 14.63; Cl108 5.16 6.20 16.88; Cl109 5.22 3.77 14.51; Cl110 3.52 8.87 14.88; Cl111 2.55 5.83 14.87; Cl112 6.76 8.17 14.90"}, "notes_on_the_results": {"doubts": ["Its saddle wasn't followed down to the reactants and the products.", "The search moved inhibitors by up to 2.0 Å across the face, and the energies include that. No barrier to those moves was calculated, so the layer may block more than this shows."]}}], "not_searched": ["No further reaction was searched, since in the learned potential the precursor reacts freely with the face itself."], "note_on_the_rates": "The bound precursor hardly leaves at these temperatures, so its metal is taken up however slowly it then reacts.", "rates": {"celsius": [250, 400, 550], "gas_pressure_Pa": 10, "log10_collisions_with_a_site_per_second": [4.1, 4.1, 4.0], "the_whole_molecule": {"vibrations": "estimated", "entropy_of_adsorption_J_per_mol_K_at_400_C_and_1_bar": -202, "desorption": {"log10_prefactor_per_second_at_400_C": 18.4, "arrhenius_activation_energy_eV_at_400_C": {"r²SCAN+rVV10": 3.93, "rev-vdW-DF2": 3.41, "optB88-vdW": 3.37}, "log10_rate_constant_per_second": {"r²SCAN+rVV10": [-19.5, -11.0, -5.7], "rev-vdW-DF2": [-14.4, -7.1, -2.5], "optB88-vdW": [-14.1, -6.9, -2.3], "spread": [5.4, 4.1, 3.4]}}, "log10_share_of_sites_taken_if_it_did_not_react": {"r²SCAN+rVV10": [0.0, 0.0, 0.0], "rev-vdW-DF2": [0.0, 0.0, 0.0], "optB88-vdW": [0.0, 0.0, 0.0], "spread": [0.0, 0.0, 0.0]}}, "reactions": [{"equation": "MoCl₅ → MoCl₄* + Cl*", "note": "By r²SCAN+rVV10 at 250 °C its product mostly falls back, so its rate rests on the assumed further step, and would be higher if that is quicker.", "vibrations": "from the clean face and estimated", "over_its_transition_state_from_the_bound_molecule": {"log10_prefactor_per_second_at_400_C": 13.2, "arrhenius_activation_energy_eV_at_400_C": {"r²SCAN+rVV10": 0.35, "rev-vdW-DF2": 0.39, "optB88-vdW": 0.44}, "log10_rate_constant_per_second": {"r²SCAN+rVV10": [9.8, 10.6, 11.1], "rev-vdW-DF2": [9.4, 10.3, 10.8], "optB88-vdW": [9.0, 9.9, 10.5], "spread": [0.8, 0.7, 0.6]}}, "log10_reverse_rate_constant_per_second": {"r²SCAN+rVV10": [12.7, 12.7, 12.7], "rev-vdW-DF2": ["at once", 13.0, 12.9], "optB88-vdW": [12.9, 12.8, 12.8], "spread": [null, 0.3, 0.2]}, "log10_rate_of_first_reaching_its_product_per_site_per_second": {"r²SCAN+rVV10": [4.1, 4.1, 4.0], "rev-vdW-DF2": [4.1, 4.1, 4.0], "optB88-vdW": [4.1, 4.1, 4.0], "spread": [0.0, 0.0, 0.0]}, "log10_rate_per_site_per_second": {"r²SCAN+rVV10": [-2.9, -2.2, -1.7], "rev-vdW-DF2": [-3.6, -2.7, -2.1], "optB88-vdW": [-3.9, -2.9, -2.3], "spread": [1.0, 0.7, 0.6]}}]}}, "on_the_layer_with_one_molecule_missing": {"the_layer_alone": {"room_above_the_roomiest_site_Å": 4.4, "moments_muB": {"cell": 2.03}, "work_function_eV": 3.9, "cell's_moment_by_method_muB": {"r²SCAN+rVV10": 2.0, "rev-vdW-DF2": 0.0, "optB88-vdW": 0.0}, "dipole_e_Å": 0.74}, "binding": {"value": {"quantity": "adsorption energy of the whole precursor, which is negative where it binds", "eV": {"r²SCAN+rVV10": -4.48, "optB88-vdW": -3.78, "rev-vdW-DF2": -3.83}, "agreement": "The slab's 3 methods with dispersion agree on the sign, and span 0.70 eV, or 16% of r²SCAN+rVV10's value."}, "held_by": "bonding of its Mo to the face's Rh and bonding of its Cl to the face's Rh", "shortest_distances_Å": {"its Cl to the face's Rh": 2.35, "its Mo to the face's Rh": 2.43}, "height_of_its_Mo_above_the_undisturbed_layer's_highest_heavy_atom_Å": -2.7, "bader_charge_of_the_bound_molecule_e": -0.95, "notes": ["In optB88-vdW the atoms' moments differ much from r²SCAN+rVV10's in the bound precursor and the layer alone.", "In rev-vdW-DF2 the atoms' moments differ much from r²SCAN+rVV10's in the bound precursor and the layer alone."]}, "reactions": [{"sort": "scission of its Mo–Cl bond", "equation": "MoCl₅ → MoCl₄* + Cl*", "outcome": "DFT converged a saddle, which in the learned potential leads from the whole precursor to the products. On the way in between the inhibitors, the potential found no hump that lay above both its own top of the reaction and a level 1.1 eV under the gas.", "values": [{"quantity": "energy of the saddle, from the layer and the gas apart", "eV": {"r²SCAN+rVV10": -4.46, "optB88-vdW": -3.76, "rev-vdW-DF2": -3.81}, "agreement": "The slab's 3 methods with dispersion agree on the sign, and span 0.70 eV, or 16% of r²SCAN+rVV10's value."}, {"quantity": "barrier, from the bound precursor to the saddle", "eV": {"r²SCAN+rVV10": 0.02, "optB88-vdW": 0.02, "rev-vdW-DF2": 0.02}, "agreement": "The slab's 3 methods with dispersion span 0.00 eV."}, {"quantity": "that top less the same reaction's on the clean face, each from its own reactants apart, in its own cell and at its own best site, which needn't be the same one", "eV": {"r²SCAN+rVV10": 0.47, "optB88-vdW": 0.33, "rev-vdW-DF2": 0.36}, "agreement": "The slab's 3 methods with dispersion agree on the sign, and span 0.14 eV, or 30% of r²SCAN+rVV10's value."}, {"quantity": "reaction energy with all the products on the surface, from the layer and the gas apart", "eV": {"r²SCAN+rVV10": -5.26, "optB88-vdW": -4.69, "rev-vdW-DF2": -4.75}, "agreement": "The slab's 3 methods with dispersion agree on the sign, and span 0.57 eV, or 11% of r²SCAN+rVV10's value."}], "notes": ["In optB88-vdW the atoms' moments differ much from r²SCAN+rVV10's in the reaction's top, the products on the surface and the layer alone.", "In rev-vdW-DF2 the atoms' moments differ much from r²SCAN+rVV10's in the reaction's top, the products on the surface and the layer alone."], "states": [{"state": "the reaction's top", "energy_eV": -4.46, "lengths_Å": {"Mo86–Cl88": 2.96, "Mo86–Rh58": 2.82, "Cl88–Rh54": 2.43}, "height_of_its_Mo_above_the_undisturbed_layer's_highest_heavy_atom_Å": -2.7, "bonded_neighbours_Å": {"Rh54": "Cl88 2.43, 9 Rh at 2.65 to 2.74", "Rh58": "Cl90 2.36, 9 Rh at 2.66 to 2.74, Mo86 2.82", "Mo86": "Cl87 2.35, Cl90 2.38, Cl89 2.40, Cl91 2.51, Cl88 2.96, Rh53 2.39, Rh57 2.72, Rh58 2.82", "Cl88": "Rh54 2.43, Rh49 2.49, Mo86 2.96"}, "bader_charges_e": {"Rh54": 0.09, "Rh58": 0.03, "Mo86": 1.56, "Cl88": -0.49}, "moments_muB": {"cell": 6.34, "Rh54": -0.2, "Rh58": -0.14, "Mo86": 1.05, "Cl88": -0.01}, "work_function_eV": 4.82, "dipole_e_Å": 0.23}, {"state": "the products on the surface", "energy_eV": -5.26, "lengths_Å": {"Mo86–Cl88": 5.99, "Mo86–Rh58": 2.5, "Cl88–Rh54": 3.64}, "height_of_its_Mo_above_the_undisturbed_layer's_highest_heavy_atom_Å": -2.8, "bonded_neighbours_Å": {"Rh54": "Cl90 2.35, 9 Rh at 2.67 to 2.69", "Rh58": "Mo86 2.50, 9 Rh at 2.65 to 2.74", "Mo86": "Cl87 2.35, Cl90 2.46, Cl89 2.50, Cl91 2.51, Rh53 2.40, Rh58 2.50, Rh57 2.71", "Cl88": "Rh51 2.43, Rh50 2.45, Rh55 2.47"}, "bader_charges_e": {"Rh54": 0.11, "Rh58": -0.1, "Mo86": 1.47, "Cl88": -0.44}, "moments_muB": {"cell": 7.54, "Rh54": -0.11, "Rh58": -0.15, "Mo86": 0.71, "Cl88": -0.01}, "work_function_eV": 4.8, "dipole_e_Å": 0.23}], "positions_Å": {"the reaction's top": "Rh49 0.03 6.18 12.54; Rh54 1.31 8.52 12.50; Rh56 4.03 3.84 12.54; Rh57 5.40 6.19 12.61; Rh58 4.00 8.54 12.61; Mo86 3.65 6.64 14.64; Cl87 3.23 6.52 16.95; Cl88 0.78 7.39 14.58; Cl89 6.03 6.79 14.86; Cl90 3.62 9.01 14.89; Cl91 4.03 4.16 14.87"}}], "not_searched": ["No further reaction was searched, since in the learned potential the precursor reacts freely with the face itself."], "note_on_the_rates": "The bound precursor hardly leaves at these temperatures, so its metal is taken up however slowly it then reacts.", "rates": {"celsius": [250, 400, 550], "gas_pressure_Pa": 10, "log10_collisions_with_a_site_per_second": [4.1, 4.1, 4.0], "the_whole_molecule": {"vibrations": "estimated", "entropy_of_adsorption_J_per_mol_K_at_400_C_and_1_bar": -202, "desorption": {"log10_prefactor_per_second_at_400_C": 18.4, "arrhenius_activation_energy_eV_at_400_C": {"r²SCAN+rVV10": 4.4, "rev-vdW-DF2": 3.75, "optB88-vdW": 3.7}, "log10_rate_constant_per_second": {"r²SCAN+rVV10": [-24.0, -14.5, -8.5], "rev-vdW-DF2": [-17.7, -9.6, -4.5], "optB88-vdW": [-17.3, -9.3, -4.3], "spread": [6.7, 5.2, 4.2]}}, "log10_share_of_sites_taken_if_it_did_not_react": {"r²SCAN+rVV10": [0.0, 0.0, 0.0], "rev-vdW-DF2": [0.0, 0.0, 0.0], "optB88-vdW": [0.0, 0.0, 0.0], "spread": [0.0, 0.0, 0.0]}}, "reactions": [{"equation": "MoCl₅ → MoCl₄* + Cl*", "vibrations": "from the clean face and estimated", "over_its_transition_state_from_the_bound_molecule": {"log10_prefactor_per_second_at_400_C": 13.2, "arrhenius_activation_energy_eV_at_400_C": {"r²SCAN+rVV10": 0.07, "rev-vdW-DF2": 0.08, "optB88-vdW": 0.08}, "log10_rate_constant_per_second": {"r²SCAN+rVV10": [12.5, 12.6, 12.8], "rev-vdW-DF2": [12.5, 12.6, 12.7], "optB88-vdW": [12.4, 12.6, 12.7], "spread": [0.1, 0.0, 0.1]}}, "log10_reverse_rate_constant_per_second": {"r²SCAN+rVV10": [5.0, 6.7, 7.8], "rev-vdW-DF2": [3.6, 5.7, 6.9], "optB88-vdW": [3.7, 5.7, 7.0], "spread": [1.4, 1.0, 0.9]}, "log10_chance_that_a_colliding_molecule_reacts_before_it_leaves": {"r²SCAN+rVV10": [0.0, 0.0, 0.0], "rev-vdW-DF2": [0.0, 0.0, 0.0], "optB88-vdW": [0.0, 0.0, 0.0], "spread": [0.0, 0.0, 0.0]}, "log10_rate_per_site_per_second": {"r²SCAN+rVV10": [4.1, 4.1, 4.0], "rev-vdW-DF2": [4.1, 4.1, 4.0], "optB88-vdW": [4.1, 4.1, 4.0], "spread": [0.0, 0.0, 0.0]}}]}}, "notes_on_the_results": {"doubts": ["In r²SCAN+rVV10 this slab is slightly lower with weak magnetic moments, which are probably an artefact of the functional."]}, "run_times": ["annealing of the layer with the learned potential PET-MAD and D3(BJ), 2 runs (85 to 106 atoms): 154 to 238 s each on 16 vCPUs (AMD EPYC, Intel Xeon).", "search for the precursor's poses on the layer with the learned potential PET-MAD and D3(BJ), 2 runs (91 to 112 atoms): 377 to 720 s each on 16 vCPUs (AMD EPYC, Intel Xeon).", "search for the precursor's reaction in the layer with the learned potential PET-MAD and D3(BJ), 2 runs (91 to 112 atoms): 1,426 to 2,282 s each on 16 vCPUs (Intel Xeon).", "r²SCAN+rVV10 relaxation of a molecule in the DFT code, with the learned potential PET-MAD choosing the steps (6 atoms): 102 s on 8 vCPUs (AMD EPYC).", "r²SCAN+rVV10 single point of a molecule in the DFT code, with a search for lower electronic states (6 atoms): 49 s on 8 vCPUs (AMD EPYC).", "r²SCAN+rVV10 relaxation, with the learned potential PET-MAD choosing the steps, 8 runs (85 to 112 atoms): 280 to 1,600 s each on 16 vCPUs (AMD EPYC, Intel Xeon).", "anneals by molecular dynamics, and relaxations with a learned potential, and not DFT, 4 runs (91 to 112 atoms): 92 to 161 s each on one shared H100.", "r²SCAN+rVV10 single point, with a search for lower electronic states, 8 runs (85 to 112 atoms): 359 to 800 s each on 16 vCPUs (AMD EPYC, Intel Xeon).", "r²SCAN+rVV10 search for a saddle in the DFT code, with the learned potential PET-MAD choosing the steps, 3 runs (91 to 112 atoms): 665 to 975 s each on 16 vCPUs (AMD EPYC).", "rev-vdW-DF2 single point, with a search for lower electronic states, 8 runs (85 to 112 atoms): 155 to 408 s each on 16 vCPUs (AMD EPYC, Intel Xeon).", "optB88-vdW single point, with a search for lower electronic states, 8 runs (85 to 112 atoms): 171 to 434 s each on 16 vCPUs (AMD EPYC, Intel Xeon).", "rev-vdW-DF2 single point of a molecule in the DFT code, with a search for lower electronic states (6 atoms): 35 s on 8 vCPUs (AMD EPYC).", "optB88-vdW single point of a molecule in the DFT code, with a search for lower electronic states (6 atoms): 52 s on 8 vCPUs (AMD EPYC)."]}